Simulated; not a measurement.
{"formula": "K2Ti4O9", "space_group": "C2/m", "property": "band gap under pressure", "method": {"name": "r²SCAN, from cells of slightly less and more volume with the shape and atoms relaxed, at 0 K", "program": "dft", "known_error": "In our tests of r²SCAN on nine mostly stiff crystals without moments, the gap's dE/d ln V was on average 1.0 eV from the measured one and its dE/dP 7 meV per GPa, though a soft crystal's error per GPa can be many times that."}, "notes": ["The remaining notes are on the crystal's structure and ground state.", "In a wide-gap oxide of Ti, V, Nb, Ta, Mo or W, the gap in r²SCAN is typically 0 to 15% below the measured edge of absorption, by our tests."], "caution": "Some of these results are doubtful; see the notes after them.", "values": {"gap_slope_with_pressure_meV_per_GPa": 10.1, "gap_slope_with_log_volume_eV": -0.7, "least_direct_gap_slope_with_log_volume_eV": -0.88, "hydrostatic_bulk_modulus_GPa": 68.6}, "structure": {"cell": {"a": 18.35, "b": 3.772, "c": 12.035, "beta": 106.77}, "sites": [["K", "4i", 0.0227, 0, 0.329], ["K", "4i", 0.0834, 0, 0.0826], ["Ti", "4i", 0.2537, 0, 0.834], ["Ti", "4i", 0.2971, 0, 0.6042], ["Ti", "4i", 0.3395, 0, 0.3767], ["Ti", "4i", 0.3788, 0, 0.1389], ["O", "4i", 0.1499, 0, 0.8562], ["O", "4i", 0.1913, 0, 0.6407], ["O", "4i", 0.23, 0, 0.4215], ["O", "4i", 0.2681, 0, 0.2007], ["O", "4i", 0.3175, 0, 0.9734], ["O", "4i", 0.3384, 0, 0.7579], ["O", "4i", 0.3783, 0, 0.5395], ["O", "4i", 0.417, 0, 0.318], ["O", "4i", 0.4678, 0, 0.12]], "relaxed_in": "r²SCAN", "starting_structure": "a calculated one from the Materials Project"}, "ground_state": {"method": "r²SCAN", "program": "dft", "energy_above_hull_meV_per_atom": 0, "band_gap_eV": 3.57, "magnetic_order": "none"}, "notes_on_the_results": {"notes": ["With 2% less and more volume (steps of 0.02 in ln V), and the shape and atoms relaxed, the pressure changes by +1.48 and −1.27 GPa, which is a bulk modulus of 68.6 GPa. Each 1% of volume changes a by 0.75%, b by 0.10% and c by 0.19%, and the angles too.", "The r²SCAN gap changes by +15 meV when squeezed and by −13 meV when stretched, so dE/d ln V is −0.70 eV and dE/dP is 10.1 meV per GPa.", "The least direct gap changes by +18 meV when squeezed and by −17 meV when stretched, so its dE/d ln V is −0.88 eV and its dE/dP is 12.8 meV per GPa.", "A slope of under 1 eV in the volume is within the method's error, so even its sign is unsure."]}, "run_times": {"this_property": ["r²SCAN relaxation in a fixed cell, 9 runs (30 atoms, 120 k-points): from 20 s (3 steps) to 47 s (5 steps) on 16 vCPUs (AMD EPYC), summing to 5.1 min.", "r²SCAN single point with band energies, 3 runs (30 atoms, bands at 37 k-points): from 11 s to 16 s (both of those: 36 k-points) on 16 vCPUs (AMD EPYC), summing to 38 s.", "Together these used 92 vCPU-minutes."]}}